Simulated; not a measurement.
{"formula": "Sr2ZnP2", "space_group": "Cmc2_1", "property": "electric field gradients and quadrupole couplings", "method": {"name": "r²SCAN+rVV10", "program": "dft", "known_error": "In our tests on 74 crystals, 83 quadrupole couplings of various elements lay typically 10% from the measured ones, and within 25% four times in five, though small ones can be far off."}, "notes": ["The gradients are for atoms at rest. Vzz is the tensor's principal value of largest size. A coupling is the size of eQVzz/h, for the isotope's tabulated quadrupole moment Q (Stone, IAEA, INDC(NDS)-0833, 2021). A site's number counts its element's sites in the structure's order.", "The remaining notes are on the crystal's structure and ground state.", "The gap in r²SCAN+rVV10 is typically 20 to 30% too narrow, by our tests."], "caution": "Some of these results are doubtful; see the notes after them.", "values": {"sites": {"Sr1": {"Vzz_1e21_V_per_m2": 4.16, "asymmetry": 0.38, "isotope": "87Sr", "quadrupole_coupling_size_MHz": 30.7, "highest_NQR_line_MHz": 5.06}, "Sr2": {"Vzz_1e21_V_per_m2": 5.72, "asymmetry": 0.41, "isotope": "87Sr", "quadrupole_coupling_size_MHz": 42.2, "highest_NQR_line_MHz": 6.93}, "Zn": {"Vzz_1e21_V_per_m2": 3.77, "asymmetry": 0.91, "Vzz_axis": "at 76° to its shortest bond (to P)", "isotope": "67Zn", "quadrupole_coupling_size_MHz": 11.1, "highest_NQR_line_MHz": 2.98}, "P1": {"Vzz_1e21_V_per_m2": -4.75, "asymmetry": 0.81}, "P2": {"Vzz_1e21_V_per_m2": -5.93, "asymmetry": 1.0}}}, "structure": {"cell": {"a": 4.197, "b": 16.093, "c": 7.395}, "sites": [["Sr", "4a", 0, 0.0348, 0], ["Sr", "4a", 0, 0.2064, 0.3281], ["Zn", "4a", 0, 0.4054, 0.1412], ["P", "4a", 0, 0.165, 0.7215], ["P", "4a", 0, 0.4385, 0.7982]], "relaxed_in": "r²SCAN+rVV10", "starting_structure": "a calculated one from the Alexandria database"}, "ground_state": {"method": "r²SCAN+rVV10", "program": "dft", "energy_above_hull_meV_per_atom": 0, "magnetic_order": "none"}, "notes_on_the_results": {"notes": ["Where the asymmetry is near 1, Vzz's sign and axis say little."]}, "run_times": {"this_property": ["r²SCAN+rVV10 single point with electric field gradients (10 atoms, 160 k-points): 18 s on 4 vCPUs (AMD EPYC)."]}}